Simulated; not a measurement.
{"title": "S in place of P, by its depth in InP(110)", "sort": "surface segregation", "process": "epitaxy on InP from the vapour, or its doping, pretreatment or contamination", "equation": "S (deep) + P (shallow) → S (shallow) + P (deep)", "surface": "InP(110): unreconstructed, and the face of cleavage rather than the usual one of growth. It is clean.", "series": [{"series": "surface segregation, as the dopant changes (its sublattice: anion sites; crystal: InP; face: (110); cover: none)", "what_changes": "the dopant", "here": "S"}, {"series": "surface segregation, as the face changes (dopant: S; its sublattice: anion sites; crystal: InP; cover: none)", "what_changes": "the face", "here": "(110)"}, {"series": "surface segregation, as the crystal changes (dopant: S; its sublattice: anion sites; face: (110); cover: none)", "what_changes": "the crystal", "here": "InP"}], "method": {"slab": "The slab has 9 atomic layers, and was built at the bulk's r²SCAN+rVV10 lattice constants. Its lowest layer is held, as is the underside's ending of H. The top's reconstruction and cover were chosen, and weren't tested against others. The dopant was relaxed from the lattice's sites, and from those with four neighbours in the lattice also with one bond stretched. No other form, such as an interstitial, was searched for. For this record DFT relaxed all but the 24 held atoms of the slab's 120 (In₅₄P₅₃H₁₂S), in a periodic cell of 12.49 by 11.77 Å at 90° (1.47 nm²) that is 30 Å high.", "dft": "Plane-wave PAW DFT in our DFT code, with a cutoff of 510 eV (around which the plane waves fade out), a 2×2 mesh of k-points shifted from Γ by 0.5 and 0.5 of a step, Gaussian smearing of 0.02 eV and a dipole correction. Structures were converged on r²SCAN+rVV10's own forces, to 0.03 eV/Å unless a doubt says otherwise, by our optimiser, in which a learned potential only chooses the next point. Each energy is then a single point with a search for lower electronic states, magnetic ones included. The values in HSE06-D3(BJ), rev-vdW-DF2 and RPBE are such single points on r²SCAN+rVV10's structures, and not those methods' own minima or saddles. RPBE has no dispersion term, so can put a state that dispersion binds, as it does a large adsorbed molecule, far too high. The values on a finer k-mesh are single points on the same structures.", "search": "Each slab was relaxed by DFT from the built lattice, with no search for rebuilt forms, so a lower form may exist."}, "known_errors": ["This sort of step missed our check against measurements. Against 6 measured segregation enthalpies on Si(001) and Ge(001), r²SCAN+rVV10 was off by 0.29 eV on average (53% of their mean size), and too low in 4. On the same structures the error was 0.30 eV (53%) in HSE06-D3(BJ), 0.26 eV (47%) in rev-vdW-DF2, 0.28 eV (51%) in RPBE. Of 9 differences over 0.3 eV between those cases, r²SCAN+rVV10 had the right sign in 8, and was off by 0.39 eV (72%) on average. The references are all one laboratory's, from growth that may not have reached equilibrium, and no compound was checked.", "On our structures, mostly of non-metals, VASP's single points repeated 133 of r²SCAN+rVV10's barriers to 0.008 eV on average (1% of their mean size), and 159 reaction energies to 0.012 eV (1%). A finer k-mesh moved such values by under 0.01 eV on average (under 1%), and by 0.17 eV at most.", "Segregation energies can depend more on the k-mesh than that average, where the dopant gives a carrier. A dopant can also give its carrier to the surface's own states, and its energy then needn't have levelled off by the deep reference's layer.", "Energies are electronic ones, extrapolated to no smearing, with no zero-point, thermal or entropy terms and no spin–orbit coupling. They hold for this slab and coverage, and the slab's size wasn't varied for this case."], "doubts": ["Some of these results are doubtful; see the notes after them."], "values": [{"quantity": "segregation energy to the top atomic layer", "definition": "The neutral slab's energy with the S atom there, less that with it in the sixth atomic layer, so it's negative where the shallower site is favoured. There is one S atom to 147 Å² of the face, so neither state is the dilute bulk's. A state whose carrier was spread out was also relaxed from the structure and moments of one in which it's trapped.", "eV": {"r²SCAN+rVV10": -1.0, "HSE06-D3(BJ)": -1.11, "rev-vdW-DF2": -0.74, "RPBE": -0.78, "r²SCAN+rVV10 on a finer k-mesh": -0.82}, "agreement": "The slab's 3 methods with dispersion agree on the sign, and span 0.37 eV, or 37% of r²SCAN+rVV10's value. RPBE, without dispersion, has the same sign as r²SCAN+rVV10."}, {"quantity": "segregation energy to the second atomic layer", "definition": "As for the value before, at this site.", "eV": {"r²SCAN+rVV10": -0.5, "HSE06-D3(BJ)": -0.54, "rev-vdW-DF2": -0.31, "RPBE": -0.39, "r²SCAN+rVV10 on a finer k-mesh": -0.32}, "agreement": "The slab's 3 methods with dispersion agree on the sign, and span 0.23 eV, or 46% of r²SCAN+rVV10's value. RPBE, without dispersion, has the same sign as r²SCAN+rVV10."}, {"quantity": "segregation energy to the third atomic layer", "definition": "As for the value before, at this site.", "eV": {"r²SCAN+rVV10": -0.28, "HSE06-D3(BJ)": -0.27, "rev-vdW-DF2": -0.11, "RPBE": -0.2, "r²SCAN+rVV10 on a finer k-mesh": -0.1}, "agreement": "The slab's 3 methods with dispersion agree on the sign, and span 0.17 eV, or 61% of r²SCAN+rVV10's value. RPBE, without dispersion, has the same sign as r²SCAN+rVV10."}, {"quantity": "segregation energy to the fourth atomic layer", "definition": "As for the value before, at this site.", "eV": {"r²SCAN+rVV10": -0.2, "HSE06-D3(BJ)": -0.18, "rev-vdW-DF2": -0.08, "RPBE": -0.15, "r²SCAN+rVV10 on a finer k-mesh": -0.02}, "agreement": "The slab's 3 methods with dispersion agree on the sign, and span 0.12 eV, or 60% of r²SCAN+rVV10's value. RPBE, without dispersion, has the same sign as r²SCAN+rVV10."}], "notes": ["HSE06-D3(BJ)'s values are less sure, since the program warned of the state “S in the sixth atomic layer” (gap may close)."], "states": {"about": "All of these are r²SCAN+rVV10's, unless a key names another method. An atom's number is its place in the cell, and a bonded neighbour is any atom within about 1.3 times the sum of the covalent radii, which at a saddle can be a mere contact. Atoms' moments are Hirshfeld's. A slab's gap and edges are those of the whole thin slab at its k-points, surface states and underside included, so they aren't the material's own. Those points omit Γ, so they can overstate even the slab's gap, and serve only to compare states. The dipole is the whole cell's, and is positive where its positive end is on top.", "each": [{"state": "S in the top atomic layer", "formula": "In₅₄P₅₃H₁₂S", "forms_relaxed_by_dft": 1, "bonded_neighbours_Å": {"S4": "In7 2.49, In16 2.52, In8 2.69"}, "bader_charges_e": {"S4": -0.95}, "moments_muB": {"cell": 1.0, "In8": 0.52, "P5": 0.13}, "gap_eV": {"r²SCAN+rVV10": 0.91, "HSE06-D3(BJ)": 1.17}, "band_edges_from_the_vacuum_eV": {"r²SCAN+rVV10": {"highest_filled": -4.72, "lowest_empty": -3.81}, "HSE06-D3(BJ)": {"highest_filled": -4.79, "lowest_empty": -3.62}}, "dipole_e_Å": -0.05, "positions_Å": "S4 2.04 4.28 24.01; In7 -0.13 5.41 23.55; In8 4.27 5.78 24.17; In16 2.09 2.82 21.95"}, {"state": "S in the second atomic layer", "formula": "In₅₄P₅₃H₁₂S", "forms_relaxed_by_dft": 2, "bonded_neighbours_Å": {"S20": "In32 2.58, In22 2.59, In23 2.59, In8 2.77"}, "bader_charges_e": {"S20": -1.0}, "moments_muB": {"cell": 1.0, "In8": 0.49, "P4": 0.12, "P5": 0.12}, "gap_eV": {"r²SCAN+rVV10": 0.85, "HSE06-D3(BJ)": 1.12}, "band_edges_from_the_vacuum_eV": {"r²SCAN+rVV10": {"highest_filled": -4.68, "lowest_empty": -3.83}, "HSE06-D3(BJ)": {"highest_filled": -4.75, "lowest_empty": -3.63}}, "dipole_e_Å": -0.16, "positions_Å": "In8 4.16 5.75 24.22; S20 4.16 7.26 21.89; In22 2.05 8.76 22.04; In23 6.27 8.76 22.04; In32 4.16 5.74 19.82"}, {"state": "S in the third atomic layer", "formula": "In₅₄P₅₃H₁₂S", "forms_relaxed_by_dft": 2, "bonded_neighbours_Å": {"S28": "In40 2.60, In32 2.63, In31 2.65, In16 2.75"}, "bader_charges_e": {"S28": -1.0}, "moments_muB": {"cell": 1.0, "In7": 0.49}, "gap_eV": {"r²SCAN+rVV10": 0.63, "HSE06-D3(BJ)": 0.83}, "band_edges_from_the_vacuum_eV": {"r²SCAN+rVV10": {"highest_filled": -4.47, "lowest_empty": -3.84}, "HSE06-D3(BJ)": {"highest_filled": -4.5, "lowest_empty": -3.67}}, "dipole_e_Å": -0.31, "positions_Å": "In16 2.06 2.84 22.24; S28 2.08 4.32 19.92; In31 -0.07 5.85 19.92; In32 4.23 5.84 19.90; In40 2.08 2.82 17.79"}, {"state": "S in the fourth atomic layer", "formula": "In₅₄P₅₃H₁₂S", "forms_relaxed_by_dft": 2, "bonded_neighbours_Å": {"S44": "In56 2.60, In47 2.63, In46 2.63, In32 2.69"}, "bader_charges_e": {"S44": -1.0}, "moments_muB": {"cell": 1.0, "In8": 0.41}, "gap_eV": {"r²SCAN+rVV10": 0.42, "HSE06-D3(BJ)": 0.56}, "band_edges_from_the_vacuum_eV": {"r²SCAN+rVV10": {"highest_filled": -4.38, "lowest_empty": -3.95}, "HSE06-D3(BJ)": {"highest_filled": -4.34, "lowest_empty": -3.78}}, "dipole_e_Å": -0.42, "positions_Å": "In32 4.16 5.76 19.99; S44 4.16 7.28 17.78; In46 2.02 8.79 17.85; In47 6.31 8.79 17.85; In56 4.16 5.75 15.68"}, {"state": "S in the sixth atomic layer", "formula": "In₅₄P₅₃H₁₂S", "forms_relaxed_by_dft": 3, "bonded_neighbours_Å": {"S68": "In80 2.61, In70 2.63, In71 2.63, In56 2.63"}, "bader_charges_e": {"S68": -0.99}, "moments_muB": {"cell": 0.99}, "gap_eV": {"r²SCAN+rVV10": 0.05, "HSE06-D3(BJ)": 0.08}, "dipole_e_Å": -0.27, "positions_Å": "In56 4.16 5.73 15.83; S68 4.16 7.25 13.68; In70 2.03 8.78 13.67; In71 6.30 8.78 13.67; In80 4.16 5.73 11.56"}]}, "notes_on_the_results": {"doubts": ["In the deep reference the dopant's carrier is spread out, while with the dopant in some shallower sites it's trapped on one other atom. Those values include that trapping, which a hybrid tends to favour.", "The repeat by r²SCAN+rVV10 on a finer k-mesh moves the segregation energy to the top atomic layer, segregation energy to the second atomic layer, segregation energy to the third atomic layer and segregation energy to the fourth atomic layer by over 0.15 eV."]}, "run_times": ["r²SCAN+rVV10 relaxation in our DFT code, with the learned potential PET-MAD choosing the steps, 10 runs (120 atoms): 545 to 3,330 s each on 16 vCPUs (AMD EPYC, Intel Xeon).", "r²SCAN+rVV10 single point in our DFT code, with a search for lower electronic states, 10 runs (120 atoms): 223 to 835 s each on 16 vCPUs (AMD EPYC, Intel Xeon).", "rev-vdW-DF2 single point in our DFT code, with a search for lower electronic states, 5 runs (120 atoms): 157 to 616 s each on 16 vCPUs (AMD EPYC, Intel Xeon).", "RPBE single point in our DFT code, with a search for lower electronic states, 5 runs (120 atoms): 191 to 600 s each on 16 vCPUs (AMD EPYC, Intel Xeon).", "HSE06-D3(BJ) single point in our DFT code, with a search for lower electronic states, 5 runs (120 atoms): 28 to 40 s each on one H100.", "r²SCAN+rVV10 single point in our DFT code, with a search for lower electronic states, 5 runs (120 atoms): 270 to 743 s each on 60 vCPUs (AMD EPYC)."]}